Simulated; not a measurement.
{"formula": "Sc3Al2Ge4", "space_group": "C2/m", "property": "electric field gradients and quadrupole couplings", "method": {"name": "r²SCAN", "program": "dft", "known_error": "In our tests on 74 crystals, 83 quadrupole couplings of various elements lay typically 10% from the measured ones, and within 25% four times in five, though small ones can be far off."}, "notes": ["The gradients are for atoms at rest. Vzz is the tensor's principal value of largest size. A coupling is the size of eQVzz/h, for the isotope's tabulated quadrupole moment Q (Stone, IAEA, INDC(NDS)-0833, 2021). A site's number counts its element's sites in the structure's order."], "caution": "Some of these results are doubtful; see the notes after them.", "values": {"sites": {"Sc1": {"Vzz_1e21_V_per_m2": -1.55, "asymmetry": 0.36, "isotope": "45Sc", "quadrupole_coupling_size_MHz": 8.25, "highest_NQR_line_MHz": 1.74}, "Sc2": {"Vzz_1e21_V_per_m2": 1.3, "asymmetry": 0.63, "isotope": "45Sc", "quadrupole_coupling_size_MHz": 6.92, "highest_NQR_line_MHz": 1.42}, "Al": {"Vzz_1e21_V_per_m2": 1.47, "asymmetry": 0.64, "Vzz_axis": "at 62° to its shortest bond (to Ge)", "isotope": "27Al", "quadrupole_coupling_size_MHz": 5.21, "highest_NQR_line_MHz": 1.46}, "Ge1": {"Vzz_1e21_V_per_m2": -4.46, "asymmetry": 0.84, "isotope": "73Ge", "quadrupole_coupling_size_MHz": 21.1, "highest_NQR_line_MHz": 3.31}, "Ge2": {"Vzz_1e21_V_per_m2": -8.33, "asymmetry": 0.91, "isotope": "73Ge", "quadrupole_coupling_size_MHz": 39.5, "highest_NQR_line_MHz": 6.12}}}, "structure": {"cell": {"a": 14.369, "b": 3.994, "c": 6.396, "beta": 112.5}, "sites": [["Sc", "2a", 0, 0, 0], ["Sc", "4i", 0.1305, 0, 0.5834], ["Al", "4i", 0.3277, 0, 0.0143], ["Ge", "4i", 0.2137, 0, 0.2503], ["Ge", "4i", 0.4932, 0, 0.6947]], "relaxed_in": "r²SCAN", "starting_structure": "a calculated one from the Alexandria database"}, "ground_state": {"method": "r²SCAN", "program": "dft", "energy_above_hull_meV_per_atom": 12, "magnetic_order": "none"}, "notes_on_the_results": {"notes": ["By Löwdin's projections, Al's p orbital along the axis of Vzz holds 0.64 electrons, and the two across it 0.74 each on average. These counts move charge from anions to cations, so they compare only between sites with like neighbours, and to about 0.03 electron. In our tests an imbalance of under 0.2 electron followed the gradient poorly.", "At Sc1, Sc2, Ge1 and Ge2, a coarser mesh of k-points may change the gradient by up to a quarter, or by 0.04 × 10²¹ V/m² where it is small.", "Where the asymmetry is near 1, Vzz's sign and axis say little."]}, "run_times": {"this_property": ["r²SCAN single point with electric field gradients, 2 runs (9 atoms): 17 s (1,250 k-points) and 32 s (2,646 k-points) on 16 vCPUs (AMD EPYC).", "r²SCAN single point (9 atoms, 540 k-points): 12 s on 16 vCPUs (AMD EPYC).", "Together these used 16 vCPU-minutes."]}}